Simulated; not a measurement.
{"film": "amorphous Ga–Zn oxide (Ga:Zn = 2:1)", "defect": "an oxygen vacancy", "method": "Plane-wave PAW DFT in VASP 6.6.1, with the potentials In_d, Ga_d_GW, Zn, O and H, at 450 eV, in a periodic amorphous cell of about 72 metal atoms, made self-consistent at the one k-point (¼, ¼, ¼). Each run begins with a rough one in PBEsol, which in a charged cell gives a BRMIX warning, as it starts from neutral atoms. Every run is a single point at a structure that r²SCAN relaxed in our DFT code, in a cell that a learned potential had quenched. A defect's structure is a minimum from a search about one site. It needn't be the lowest there, nor its charge the stable one. The cell has one defect for about 100 O, and a uniform background cancels any charge. Its O are matched to the perfect film's by the least movement, which also names any vacant site, and a distance from the defect is from the nearest of that site and its H. r²SCAN and LAK are meta-GGAs, and HSE06 is a screened hybrid. A shift is a core electron's binding energy, as XPS sees it, less its element's mean in the perfect cell. An initial-state shift has no hole, and is that of the depth of r²SCAN's 1s level, for the metals too. A shift with the hole comes from the cost in total energy of taking an electron from one atom's O 1s, In 3d, Ga 2p or Zn 2p shell and out of the cell, while the valence electrons relax, without spin, and the atoms and the other core electrons are held. That cost less the 1s level's depth is set against its mean over eight O, or two atoms of that metal, drawn at random from the perfect cell, and the difference is added to the initial-state shift. A defect's cell is aligned with the perfect one on the levels of the half of the atoms that lie furthest from the defect. The atoms described are any hydroxyl's O, the nearest metal to any H on metal and, where electrons are trapped, the nearby metal or pair of metals whose spheres gain most s electrons in r²SCAN. Beside an H, those must also match the metals that hold the electrons in our DFT code. If that leaves no O or no metal, the most changed one is added, which is that within 4 Å whose 1s level the defect moves most, up or down. In, Ga and Zn count as bonded to O within 2.65, 2.35 and 2.5 Å, and to H within 2.45, 2.2 and 2.25, and H to O within 1.3.", "film's_making": "The film is modelled by 8 cubic, periodic and stoichiometric cells of 168 atoms, with no surface and no hydrogen of their own. A learned potential cooled each from a melt, at 10 K/ps from 1,900 to 700 K, at no pressure. r²SCAN relaxed the cells to zero pressure, though a cube keeps a shear stress of about 1 GPa, and aged them: it put a vacancy (neutral, and +2) or a proton at each O, or a hydride beside each metal atom, relaxed, undid that and relaxed again, and kept any form that was over 0.04 eV lower with no O–O or metal–metal bond. A wider search can still find lower ones. A sputtered or ALD film isn't made so, and its structure may differ.", "known_errors": "An initial-state shift can have the wrong sign beside a defect: in our first 450 or so defects, r²SCAN's hole added 0.4 to 1.0 eV at a hydroxyl, and took 0.3 to 1.0 eV from a metal with trapped electrons, 0.2 ± 0.1 from a hydride's metal and 0.1 ± 0.2 from an O beside a vacancy. Beside a charged defect that was alone, with no free carriers, the shifts would be roughly 0.2 eV higher for each positive charge and lower for each negative one, which can be 100% of them, and that isn't added. The few drawn atoms leave the zero of the shifts with a hole unsure by about 0.04 eV, or 8% of a shift of 0.5 eV. In five defects' cells, a cutoff of 600 eV or four k-points moved r²SCAN's shifts by at most 0.01 eV, or 2% of their mean size. Between gases, such shifts were within about 5% of those of PySCF with all electrons, though each metal had only two or three gases. No larger cell was tried, and no second code has repeated a film.", "lab_check": "Against hydroxyls' measured O 1s shifts in eight crystalline hydroxides and oxyhydroxides, r²SCAN's were 14% (0.16 eV) off on average, mostly too small, which passes our bar of 25%. LAK's and HSE06's were 12% off. In amorphous InGaZnO₄, ZnGa₂O₄ and ZnAl₂O₄, seven separations of O 1s from a metal's line, less the same in that metal's own oxide, were 92% (0.23 eV) off in r²SCAN, which misses that bar, though the sources themselves scatter by 0.1 to 0.3 eV. The shifts of metal–metal bonds in GaSe and InSe had the right sign and were 33% too small, but are too few for a test. No shift at a vacancy or a hydride was checked.", "series": "XPS shifts: oxygen vacancies in amorphous Ga–Zn oxide (Ga:Zn = 2:1)", "cell": {"name": "cell 8, site 77", "atoms_with_no_defect": "Ga48 Zn24 O96", "side_Å": 12.94, "film's_density_g/cm³": 5.08}, "charge": "0", "metals_about_the_vacant_site_in_the_perfect_film": "Ga2Zn", "atoms_within_4_Å_of_the_defect_or_described_below,_by_their_numbers_in_this_cell,_xyz_in_Å": "the vacant site: 0.00 0.00 0.00; Ga 22: -0.68 0.42 -1.28; Ga 3: -1.07 -0.42 1.27; Zn 59: 2.23 0.38 -1.23; O 164: 0.88 1.39 -2.12; O 161: -1.00 -1.06 -2.37; O 130: -0.71 -2.26 1.76; O 118: -2.89 0.11 1.00; Zn 54: 1.16 -2.28 1.84; O 86: -0.92 0.30 3.01; O 162: -2.02 1.60 -1.86; O 124: 3.13 0.75 0.37; O 115: -1.46 3.03 0.62; O 92: 1.58 -0.76 2.97; Ga 7: -1.94 -2.51 -1.74; O 89: 2.85 -1.35 -1.80; Ga 42: -2.92 1.95 1.03; Zn 51: 2.88 0.45 2.30; O 150: -3.08 -2.29 -0.32; O 144: -0.60 -3.65 -1.21; Zn 64: -1.42 3.41 -1.28", "atoms": [{"line": "O 1s of atom 164", "is": "the most changed O within 4 Å", "neighbours_(and_how_many_O_each_metal_has)": "Ga at 1.89 Å (4 O), Zn at 1.91 Å (3 O), Ga at 2.03 Å (3 O)", "from_the_defect_Å": 2.69, "in_the_perfect_film": "Ga at 1.87 Å (4 O), Ga at 1.91 Å (4 O), Zn at 2.02 Å (4 O)", "moved_from_there_Å": 0.08, "initial-state_shift_in_r²SCAN_eV": 0.59, "of_which_the_change_from_the_perfect_film_eV": 0.32, "shift_with_the_hole_eV": {"r²SCAN": 0.25, "LAK": 0.26, "HSE06": 0.27}}, {"line": "Ga 2p of atom 3", "is": "a metal with a share of the trapped electrons", "neighbours": "O at 1.89, 1.91 and 1.94 Å; nearest metal Ga at 2.72 Å", "from_the_defect_Å": 1.71, "in_the_perfect_film": "O at 1.86, 1.86, 1.89 and 1.90 Å; nearest metal Zn at 2.93 Å", "moved_from_there_Å": 0.19, "s_electrons_gained_in_r²SCAN": 0.09, "initial-state_shift_in_r²SCAN_eV": 0.52, "of_which_the_change_from_the_perfect_film_eV": 0.18, "shift_with_the_hole_eV": {"r²SCAN": -0.04, "LAK": -0.01, "HSE06": -0.04}}, {"line": "Ga 2p of atom 22", "is": "a metal with a share of the trapped electrons", "neighbours": "O at 1.86, 1.88 and 2.03 Å; nearest metal Ga at 2.72 Å", "from_the_defect_Å": 1.51, "in_the_perfect_film": "O at 1.82, 1.83, 1.87 and 1.91 Å; nearest metal Zn at 2.72 Å", "moved_from_there_Å": 0.37, "s_electrons_gained_in_r²SCAN": 0.08, "initial-state_shift_in_r²SCAN_eV": 0.4, "of_which_the_change_from_the_perfect_film_eV": 0.31, "shift_with_the_hole_eV": {"r²SCAN": -0.14, "LAK": -0.12, "HSE06": -0.15}}], "other_atoms_within_4_Å": {"columns": "the atom (and its neighbours), its distance from the defect in Å, its initial-state shift in r²SCAN, and the change in that from the perfect film, in eV", "rows": ["Zn 59 (3 O, was 4 O) 2.58 0.92 0.78", "O 161 (Ga2Zn) 2.78 -0.01 -0.04", "O 130 (Ga2Zn) 2.95 0.42 0.01", "O 118 (Ga3) 3.06 0.21 -0.16", "Zn 54 (3 O) 3.15 0.84 0.06", "O 86 (Ga3) 3.17 -0.28 -0.15", "O 162 (Ga2Zn) 3.18 0.02 -0.24", "O 124 (GaZn2) 3.24 -0.23 0.20", "O 115 (Ga2Zn) 3.42 0.74 -0.02", "O 92 (GaZn2) 3.45 -0.69 0.02", "Ga 7 (4 O) 3.62 -0.20 -0.01", "O 89 (Ga2Zn) 3.63 0.46 0.21", "Ga 42 (4 O) 3.67 0.31 0.02", "Zn 51 (4 O) 3.72 -0.35 0.09", "O 150 (Ga3) 3.85 -0.05 -0.02", "O 144 (Ga2Zn) 3.89 -0.19 -0.05", "Zn 64 (4 O) 3.90 0.25 -0.14"]}, "initial-state_shifts_in_r²SCAN_of_the_cell's_95_O": {"mean_change_from_the_perfect_film_of_the_12_within_4_Å_eV": 0.01, "greatest_eV": {"here": 0.88, "at_the_same_sites_in_the_perfect_film": 0.85}, "number_over_+0.8_eV": {"here": 1, "at_the_same_sites_in_the_perfect_film": 1}}, "mean_seconds_for_one_hole_on_16_vCPUs,_with_the_last_two_starting_from_r²SCAN's_orbitals": {"the start in PBEsol": 412, "r²SCAN": 425, "LAK": 396, "HSE06": 2991}, "run_times": ["r²SCAN ground state, with core levels and field gradients, in VASP, 2 runs (167 to 168 atoms): 515 to 736 s each on 16 vCPUs (AMD EPYC, Intel Xeon).", "single points with a core hole in r²SCAN, then LAK, then HSE06, in VASP, 3 runs (167 atoms): 3,028 to 4,893 s each on 16 vCPUs (AMD EPYC, Intel Xeon).", "LAK ground state, with core levels and field gradients, in VASP (167 atoms): 1,057 s on 16 vCPUs (AMD EPYC).", "HSE06 ground state, with core levels and field gradients, in VASP (167 atoms): 2,861 s on 16 vCPUs (Intel Xeon)."]}